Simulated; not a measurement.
{"material": "Fd-3m NdMg₂(111) on Pm-3m NdB₆(111)", "family": "joints between two conductors", "design": {"substrate": "NdB6", "film": "NdMg2", "fit": 1}, "method": "One abrupt interface between two stoichiometric slabs in vacuum, at 0 K, with the film strained to the substrate. Indices are on the axes of each space group's standard setting. Each crystal was relaxed beforehand in r²SCAN+rVV10 in VASP. The learned potential PET-MAD ranked its faces and endings, and with D3 chose the arrangement, and but for magnetic metals and some other magnets set the film's thinning and inner displacements and each slab's far face, which DFT holds as they are. r²SCAN+rVV10 in our DFT code (PAW, 480 eV, dipole correction) relaxed up to 6 Å on each side of the interface, and the same atoms of each slab alone, for up to three pairs of endings. The values are those of the pair with the highest work of separation less the cost of its two cuts, which is the potential's less what the bare slabs gain in DFT.", "check_against_measurements": {"summary": "The works were compared with published values for 30 pairs. The 6 pairs of solid elements, whose values rest on estimated surface energies, were 0.27 J/m² off (root mean square), but the 24 of a metal on a carbide, nitride or boride, mostly measured as liquid drops and then raised by 28% (the median by which the solid metals' calculated surface energies exceed their liquids' measured surface tensions), were 1.3 J/m² too high on average, and their differences hardly beat predicting none (1.15 against 1.26 J/m²). The work functions of 41 faces, nearly all of elements, were 0.31 eV off, and 0.11 eV too low on average. Works between other compounds, and the distance, are unchecked. About a fifth of the library was added after this comparison: most of its magnets, ordered alloys and semimetals, every crystal of over 24 atoms, and those with Pr, Nd or a noble gas.", "properties": {"work of separation": {"bar": "missed, with an error in a change of 1.18 J/m², against a bar of 0.45 and 1.44 for predicting no change", "least_change_taken_as_resolved": "1.45 J/m²"}, "contact potential": {"bar": "missed, with an error in a change of 0.41 eV, against a bar of 0.30 and 0.82 for predicting no change", "least_change_taken_as_resolved": "0.45 eV"}}}, "warnings": ["The 4f electrons of Nd are held in the core, as for a trivalent atom, by pslibrary's PAW files with an added f projector that was set by agreement with VASP.", "Nothing tests how far the two crystals would react in time, or whether this interface could be grown. Other faces, endings or oxygen contents can give very different values."], "substrate": {"formula": "NdB6", "space_group": "Pm-3m", "lattice_lengths_A": [4.124, 4.124, 4.124], "face": "(111)", "cells_in_the_ending": 1, "outer_planes_before_relaxing": "B₃, Nd at 0.5 Å, B₃ at 1.0 Å, B₃ at 2.4 Å", "on_the_relaxed_bare_face": "each element's outermost atom lies at a depth of 0.0 Å for B and 0.5 Å for Nd", "bare_work_function_eV": 4.11}, "film": {"formula": "NdMg2", "space_group": "Fd-3m", "lattice_lengths_A": [8.653, 8.653, 8.653], "face": "(111)", "cells_in_the_ending": 1, "outer_planes_before_relaxing": "Nd, Mg at 0.6 Å, Nd at 1.2 Å", "on_the_relaxed_bare_face": "each element's outermost atom lies at a depth of 0.0 Å for Nd and 0.3 Å for Mg", "note": "The lattice lengths are the unstrained crystal's, and the bare levels the strained film's.", "bare_work_function_eV": 3.33}, "fit": "1 cell of NdMg₂(111) on 1 of NdB₆(111), with [01-1] along [10-1], in 29.5 Å² and 53 atoms; the film is strained by −4.7% and −4.7% in the plane and +3.7% along its normal", "values": {"work_of_separation_J_per_m2": 2.48, "shortest_distance_across_A": 2.78, "contact_potential_eV": -0.79}, "standard_errors": {}, "definitions": {"work_of_separation_J_per_m2": "The energy to part the interface into two relaxed slabs, with the film still strained.", "shortest_distance_across_A": "The shortest distance between an atom of the substrate and one of the film.", "contact_potential_eV": "The film's work function less the substrate's, on the bare faces that join."}, "search": ["the learned potential PET-MAD, with D3's dispersion, relaxed 32 placings of 2 pairs of endings, and has a work of separation of 2.35 J/m² for this one", "NdB₆ ends, before relaxing and in one cell of its face, in B₃, Nd at 0.5 Å, B₃ at 1.0 Å, B₃ at 2.4 Å", "NdMg₂ ends, before relaxing and in one cell of its face, in Nd, Mg at 0.6 Å, Nd at 1.2 Å", "the potential has no spin, and was given La in place of Nd"], "other_endings": ["in the same DFT with NdMg₂ ending in Mg₃, Nd at 1.9 Å, Mg at 2.5 Å, which ranks 0.72 J/m² behind: contact potential −0.19 eV and work of separation 1.77 J/m², with a bare work function of 3.93 eV for NdMg₂ and Mg–B nearest across (its joined cell's furthest atom, of Mg, moved 0.42 Å)"], "bonding": "shortest distance across 2.78 Å (Nd–B, the film's atom first); contacts within 1.17 times their covalent radii and 0.7 Å of both atoms' shortest: Nd–B 30.5 per nm² at 2.78–2.88 Å, Mg–Nd 3.4 per nm² at 3.18 Å", "structure": {"cell_A": [[5.833, 0.0, 0.0], [-2.916, 5.051, 0.0], [0.0, 0.0, 40.32]], "symbols": "B B B Nd B B B B B B Nd B B B B B B Nd B B B B B B Nd B B B B B B Nd B B B Mg Mg Mg Nd Mg Nd Mg Mg Mg Nd Mg Nd Mg Mg Mg Nd Mg Nd", "substrate_atoms": 35, "positions_from_the_learned_potential_A": [[5.03, 0.46, 7.25], [2.92, 4.12, 7.25], [0.81, 0.46, 7.25], [-0.01, 3.37, 7.66], [3.78, 1.19, 7.99], [2.92, 2.67, 7.99], [2.06, 1.19, 7.99], [2.05, 2.19, 9.47], [2.92, 0.69, 9.47], [3.78, 2.18, 9.47], [2.92, 5.05, 10.03], [0.88, 2.86, 10.45], [-0.0, 4.38, 10.45], [-0.88, 2.86, 10.45], [-0.87, 3.87, 11.89], [0.0, 2.36, 11.89], [0.87, 3.87, 11.89], [2.92, 1.68, 12.41], [-2.04, 4.55, 12.88], [-0.0, 1.01, 12.88], [2.04, 4.55, 12.88], [4.96, 0.51, 14.31], [2.91, 4.04, 14.31], [0.87, 0.51, 14.31], [0.0, 3.36, 14.94], [3.78, 1.18, 15.28], [2.91, 2.69, 15.29], [2.04, 1.18, 15.29], [2.03, 2.2, 16.74], [2.92, 0.66, 16.74], [3.8, 2.2, 16.74], [-2.91, 5.05, 17.1], [0.84, 2.88, 17.67], [-0.0, 4.34, 17.67], [-0.84, 2.88, 17.67], [0.03, 1.68, 33.07], [-1.43, 4.18, 33.07], [1.46, 4.19, 33.07], [2.93, 1.66, 31.09], [0.02, 3.35, 30.5], [-2.91, 5.04, 29.98], [0.02, 5.04, 27.93], [1.47, 2.52, 27.93], [-1.44, 2.52, 27.93], [-2.9, 5.04, 25.9], [2.93, 1.67, 25.34], [0.02, 3.35, 24.78], [2.93, 3.34, 22.75], [4.38, 0.83, 22.76], [1.48, 0.83, 22.75], [0.01, 3.35, 20.43], [2.92, 5.03, 20.35], [2.92, 1.68, 19.36]], "relaxed_positions_A": [[5.03, 0.46, 7.25], [2.92, 4.12, 7.25], [0.81, 0.46, 7.25], [-0.01, 3.37, 7.66], [3.78, 1.19, 7.99], [2.92, 2.67, 7.99], [2.06, 1.19, 7.99], [2.05, 2.19, 9.47], [2.92, 0.69, 9.47], [3.78, 2.18, 9.47], [2.92, 5.05, 10.03], [0.88, 2.86, 10.45], [-0.0, 4.38, 10.45], [-0.88, 2.86, 10.45], [-0.87, 3.87, 11.89], [0.0, 2.36, 11.89], [0.87, 3.87, 11.89], [2.92, 1.68, 12.41], [-2.04, 4.55, 12.86], [-0.0, 1.01, 12.85], [2.04, 4.55, 12.85], [4.96, 0.51, 14.28], [2.92, 4.04, 14.28], [0.88, 0.51, 14.28], [0.0, 3.37, 15.0], [3.79, 1.18, 15.25], [2.92, 2.69, 15.25], [2.04, 1.18, 15.25], [2.02, 2.2, 16.69], [2.92, 0.65, 16.68], [3.82, 2.2, 16.68], [-2.92, 5.05, 17.04], [0.86, 2.87, 17.66], [0.0, 4.35, 17.66], [-0.85, 2.87, 17.66], [0.01, 1.69, 32.84], [-1.45, 4.19, 32.83], [1.44, 4.2, 32.84], [2.91, 1.67, 30.85], [-0.0, 3.36, 30.27], [-2.93, 5.05, 29.75], [-0.0, 5.05, 27.69], [1.45, 2.52, 27.7], [-1.46, 2.53, 27.69], [-2.92, 5.05, 25.66], [2.91, 1.68, 25.1], [-0.01, 3.37, 24.57], [2.92, 3.34, 22.57], [4.36, 0.84, 22.58], [1.48, 0.84, 22.57], [0.01, 3.36, 20.27], [2.92, 5.05, 20.22], [2.92, 1.68, 19.27]], "largest_force_eV_per_A": 0.04}, "run_times": ["structure search with the learned potential PET-MAD and D3 (53 atoms): 182 s on 16 vCPUs (AMD EPYC).", "r²SCAN+rVV10 relaxation of a slab in our DFT code, 5 runs (18 to 53 atoms): 19 to 133 s each on 16 vCPUs (AMD EPYC, Intel Xeon).", "r²SCAN+rVV10 single point of a slab in our DFT code, 5 runs (18 to 53 atoms): 20 to 68 s each on 16 vCPUs (AMD EPYC, Intel Xeon)."]}